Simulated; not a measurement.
{"formula": "Mg6In2N", "space_group": "Fm-3m", "property": "electron–phonon coupling and superconductivity", "method": {"name": "Harmonic phonons and their coupling to the electrons by linear response in r²SCAN, without spin–orbit coupling, and then the isotropic Eliashberg equations, with an assumed μ* of 0.13, the conventional value (arXiv:cond-mat/9604124), which we take at the phonons' root mean square energy", "program": "dft", "known_error": "In our tests on 39 superconductors it gave 0.3 to 5.5 times the measured transition temperature, and typically 1.3 times, on 20 its λ was typically 1.5 times the value inferred from experiment, and a few metals that hardly superconduct, or don't, got transitions of up to 12 K."}, "notes": ["The mesh of phonons stands for a supercell 12 Å wide. The electrons' smearing of 0.4 eV, with which the phonons were calculated, can hide a weak charge-density wave. For the sums over the Fermi surface, the phonons and their coupling were interpolated onto a much denser mesh.", "Our own script gets the gap at 0 K, which is Δ and not 2Δ, from the isotropic transition by Mitrović's fit, the coherence length from that gap, and the penetration depth from λ and the plasma energy, as means over directions for a crystal without defects."], "caution": "Some of these results are doubtful; see the notes after them.", "values": {"electron_phonon_coupling_lambda": 0.41, "lambda_by_the_element_that_moves": {"Mg": 0.21, "In": 0.17, "N": 0.03}, "three_lowest_branches_share_of_lambda_percent": 27, "most_strongly_coupled_share_of_the_zone_that_gives_half_of_lambda_percent": 47, "superconducting_temperature_K": 0.33, "superconducting_temperature_at_other_mu_star_K": {"0.10": 0.75, "0.16": 0.11}, "superconducting_temperature_anisotropic_K": 0.37, "superconducting_temperature_by_mcmillans_formula_K": 0.41, "superconducting_temperature_by_allen_and_dynes_formula_K": 0.42, "superconducting_gap_meV": 0.05, "london_penetration_depth_nm": 44, "coherence_length_nm": 2200, "sommerfeld_coefficient_with_phonon_enhancement_mJ_per_K2_per_mol_of_formula_units": 11, "states_of_both_spins_at_fermi_level_per_eV_per_atom": 0.38, "plasma_energy_eV": 5.4, "root_mean_square_fermi_speed_1e6_m_per_s": 0.75, "coupling_weighted_logarithmic_mean_phonon_energy_meV": 16, "coupling_weighted_root_mean_square_phonon_energy_meV": 24, "lambda_times_mean_square_phonon_energy_meV2": 230, "phonon_energy_below_which_half_of_lambda_lies_meV": 18, "highest_phonon_energy_meV": 56}, "structure": {"cell": {"a": 8.832}, "sites": [["Mg", "24e", 0.244, 0, 0], ["In", "8c", 0.25, 0.25, 0.25], ["N", "4a", 0, 0, 0]], "relaxed_in": "r²SCAN", "starting_structure": "a calculated one from the Alexandria database"}, "ground_state": {"method": "r²SCAN", "program": "dft", "energy_above_hull_meV_per_atom": 38, "magnetic_order": "none"}, "notes_on_the_results": {"notes": ["The anisotropic transition temperature is from equations that let the gap vary over the Fermi surface, and follow the density of states away from the Fermi level. At a quarter of that temperature, the middle 90% of the states at the Fermi level have gaps of 0.039 to 0.065 meV, a spread of 47% of their mean. With a transition under 1 K, that spread is unsure, and isn't among the values.", "With an eighth of the points on the mesh for the Fermi surface, λ comes out within 1%, and the transition within 0.1 K. The full mesh's density of states is within 3% of the converged one. The phonons' own mesh wasn't refined."]}, "run_times": {"this_property": ["r²SCAN single point, 2 runs (9 atoms): 5 s (4×4×4 k-mesh) and 8 s (8×8×8 k-mesh) on 4 vCPUs (AMD EPYC).", "r²SCAN relaxation (9 atoms, 6×6×6 k-mesh, 2 steps): 7 s on 4 vCPUs (AMD EPYC).", "r²SCAN DFPT electron–phonon coupling with its ground state, Boltzmann resistivity and Eliashberg equations (9 atoms, 6×6×6 k-mesh, 2×2×2 q-mesh, 16×16×16 fine k- and q-mesh): 10 min on 16 vCPUs (AMD EPYC).", "Together these used 2.7 vCPU-hours."]}}